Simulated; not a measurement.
{"kind": "the pinning of a ferroelectric domain wall by a point defect", "material": "AlN", "phase": "wurtzite (P6₃mc), whose non-polar parent has flat hexagonal layers. That phase is assumed, and needn't be the stable one, nor switch in practice", "condition": "on its own relaxed lattice", "wall": "180° wall on (11-20), the armchair inversion boundary", "defect": "Ta in place of Al, with a charge of +2", "site": "at (0.333, 0.667, 0) of the non-polar parent's cell", "method": "Plane-wave PAW DFT at 0 K, with no applied field and no zero-point energy, in our DFT code, whose builds are named with the runs below. The main method is r²SCAN+rVV10, on whose forces the structures were relaxed. The periodic cell has 240 sites and two walls, and is 23 Å long. Its vectors are held at the clean cell's, midway through a step. The defect repeats every 9.9 Å along the wall, one to 107 Å², and every energy is for that area. A uniform background balances its charge, with no correction. Its images make a charged sheet, whose field can attract a wall that is more polarisable than a domain. One wall was put at 6 places, 1.6 Å apart. At each, the defect began on its own site, wherever the switching had carried that, and its diffusion wasn't searched. Deep in a domain the defect lies 7.0 Å or more from either wall. Each time DFT relaxed it, the learned potential PET-MAD then relaxed 11 shaken copies, and DFT tried the lowest other forms that it found, and those from the wall's other places, if any. A wall's stated distance leaves out any slide or lean of under a fifth of a step. At its lowest place, the host's moves and any empty site count from a clean cell whose wall lies only about there, which can shift them by 0.1 Å or more. A climbing elastic band joins each place to the next. It began on the clean wall's path, and on another too where PET-MAD found a lower one from other orders of the moving rows. The wall was held flat, so that all the rows of atoms in one plane reverse together, and PET-MAD proposed the band's steps. A wall that moves row by row meets lower barriers. The values in r²SCAN, PBEsol, LDA and HSE06 are single points on the main method's structures, stretched to each one's own lattice, which tend to agree better than separate relaxations would. Our DFT code's energies are on a shifted 2×2×1 k-mesh, at a cutoff of 540 eV (510 in HSE06). Its search for lower electronic states was on for each of those points, which were closed shells, without spin.", "numerical_checks": "For 55 cases in AlN, GaN and ZnO, a cell of 1.5 or 2 times the area, with longer columns, changed 54 bindings by 0.012 eV on average (7% of their mean size, and 0.15 eV at most, though some under 0.04 eV rose by half or more), and one by 0.22 eV, or 46% (GaN's N vacancy with a charge of +3, which took another form in the wider cell). But the barrier through the defect, less the clean wall's, fell in 46 of the 47 that have one, on average by about 100% of its mean size, and in nine enough to change its sign. For three defects in PbTiO₃, at 2.25 times the area, those two changes were 27% and 87%. For six at HfO₂'s Pbca wall, at twice the area, they were 7% and 104%, and for a charged vacancy the second changed sign. At another of HfO₂'s (010) walls three bindings fell by 8 to 38%, most for a charged vacancy that had held the wall partway through a step. So barriers, and such bindings, hold only for the cell that is named. Other walls of fluorites, and the niobates, hadn't been compared so. In 16 cases VASP's bindings on the same structures differed by 4% on average. Three times as many shaken copies changed none of 15 defects in AlN, HfO₂ and PbTiO₃ by over 1 meV, but shakes can miss a lower form altogether. Only fluorites can have had such starts, and the method says if they did. ", "series": ["The 180° wall on (11-20), the armchair inversion boundary, in AlN, on its own relaxed lattice, with a defect at (0.333, 0.667, 0) of the non-polar parent's cell, in a supercell of 240 sites, changing the defect"], "lab_check": "No measured barrier or binding energy was found, nor any directly measured wall energy, so those are unchecked. The main method met five of six marks on walls' structure and gap, which were set beforehand. At GaN's (10-10) wall one domain's Ga layers lie 7.5 pm along c from the other's N layers, against a measured 8 ± 1 (7% less), and the wall expands by 4.7 pm, against 0 ± 4, which is the miss (1.7% of the planes' spacing; Labat et al., doi:10.1021/acsnano.5b03857). That plane is lower than (11-20), as is seen. The gap there is unchanged within 0.4%, where luminescence suggests a fall of 0.55% (arXiv:1607.04036). That met its mark only barely, so small changes of a gap shouldn't be trusted. In GaN with 31% Sc, the steps between facing columns are 2% larger for the metals, and 15% smaller for N, than those imaged in a film that its authors modelled at that share (arXiv:2312.08645).", "frame": "The wall lies in the xy plane, with the domain A above it and B below, and a step moves it upwards, so that B grows. From the non-polar parent, A's cations are shifted against its anions towards +x, and B's towards −x, and at a 90° wall both towards +z as well. A row is a line of atoms along x.", "meanings": "The binding energy is how far the lowest of the wall's places lies below the defect deep in the domain that it prefers. It's about zero or negative for a defect that repels the wall. The highest climb is the largest rise from any place to a later one as the wall passes, where steps beyond those calculated are taken to have the clean barrier.", "binding_energy_eV": {"r²SCAN+rVV10": 0.018, "r²SCAN": 0.015, "PBEsol": 0.039, "LDA": 0.042, "HSE06": 0.028}, "energy_deep_in_B_less_that_deep_in_A_eV": {"r²SCAN+rVV10": 0.0, "r²SCAN": 0.0, "PBEsol": 0.0, "LDA": 0.0, "HSE06": 0.0}, "clean_wall's_barrier_eV": {"r²SCAN+rVV10": 2.042, "r²SCAN": 2.048, "PBEsol": 1.873, "LDA": 1.946, "HSE06": 2.017}, "barrier_of_the_step_through_the_defect_upwards_and_downwards_eV": {"r²SCAN+rVV10": [1.652, 1.652], "r²SCAN": [1.656, 1.656], "PBEsol": [1.516, 1.516], "LDA": [1.572, 1.572], "HSE06": [1.616, 1.616]}, "highest_climb_to_pass_the_defect_upwards_and_downwards_eV": {"r²SCAN+rVV10": [2.071, 2.071], "r²SCAN": [2.074, 2.074], "PBEsol": [1.918, 1.919], "LDA": [1.994, 1.994], "HSE06": [2.053, 2.053]}, "agreement": "The methods agree on the sign of the defect's binding energy to the wall, and span 64% of the largest value. The methods agree on the sign of the barrier of the step through the defect, as the mean of its two directions, less the clean wall's, and span 11% of the largest value. The methods agree on the sign of the highest climb to pass the defect, in the harder direction, less the clean wall's barrier, and span 47% of the largest value.", "as_the_wall_passes": {"states": ["defect deep in A", "wall 3.9 Å below the defect", "top of band 1", "wall 2.3 Å below the defect", "top of band 2", "wall 0.8 Å below the defect", "top of band 3", "wall 0.8 Å above the defect", "top of band 4", "wall 2.3 Å above the defect", "top of band 5", "wall 3.9 Å above the defect", "defect deep in B"], "energies_eV": {"r²SCAN+rVV10": [0.0, 0.013, 2.053, -0.015, 1.985, -0.018, 1.635, -0.018, 1.985, -0.015, 2.053, 0.013, 0.0], "r²SCAN": [0.0, 0.013, 2.059, -0.015, 1.993, -0.012, 1.645, -0.012, 1.994, -0.015, 2.059, 0.013, 0.0], "PBEsol": [0.0, 0.013, 1.879, -0.022, 1.799, -0.039, 1.477, -0.039, 1.8, -0.022, 1.879, 0.013, 0.0], "LDA": [0.0, 0.013, 1.953, -0.021, 1.873, -0.042, 1.53, -0.041, 1.874, -0.02, 1.953, 0.013, 0.0], "HSE06": [0.0, 0.014, 2.026, -0.018, 1.951, -0.028, 1.589, -0.028, 1.952, -0.019, 2.026, 0.014, 0.0]}}, "in_r²SCAN+rVV10": {"clean_wall_energy_mJ_per_m2": 299, "single_domain": {"lattice_Å": {"a": 3.104, "c": 4.973}, "change_of_polarisation_as_the_wall_passes_by_Berry_phases_µC_per_cm2": 269.7}, "deep_in_A": {"Ta in place of Al": {"distances_to_the_nearest_counter_ions_Å": [1.93, 1.94, 1.94, 1.95, 2.96], "Bader_charge": 2.54}, "furthest_move_of_a_host_atom": "Al, by 0.10 Å"}, "deep_in_B": {"Ta in place of Al": {"distances_to_the_nearest_counter_ions_Å": [1.93, 1.93, 1.94, 1.95, 2.96], "Bader_charge": 2.54}, "furthest_move_of_a_host_atom": "Al, by 0.10 Å"}, "at_the_lowest_of_the_wall's_places": {"Ta in place of Al": {"distances_to_the_nearest_counter_ions_Å": [1.92, 1.94, 1.94, 1.97, 2.84], "Bader_charge": 2.54}, "furthest_move_of_a_host_atom": "N, by 0.12 Å"}}, "from_the_last_filled_level_to_the_first_empty_one_on_the_k-mesh_deep_in_A_deep_in_B_and_at_the_lowest_place_eV": {"about": "The charged sheet bends the bands across this cell, which can narrow these by 1 eV or more, and in a squat cell its images can widen them. So they're neither the crystal's gap nor a lone defect's level.", "r²SCAN+rVV10": [3.12, 3.13, 2.82], "HSE06": [4.02, 4.02, 3.7], "with_the_walls_and_no_defect": {"r²SCAN+rVV10": 5.43, "HSE06": 6.19}}, "structure_in_r²SCAN+rVV10": {"about": "The atoms within 3.9 Å of the defect at the lowest of the wall's places, in Å from it.", "atoms": ["Ta 0.000 0.000 0.000", "N -0.481 1.857 0.007", "N -0.017 -0.950 -1.686", "N -0.494 -0.953 1.614", "N 1.969 0.000 0.019", "Al 1.977 -0.957 -1.683", "N -2.842 -0.014 -0.008", "Al -2.437 -0.935 1.592", "Al -2.470 1.818 0.003", "Al 0.130 2.736 1.604", "Al 2.627 1.805 0.029", "Al 0.130 0.004 3.190", "Al 0.129 -2.775 1.575", "Al 2.632 -0.937 1.596", "Al -0.594 -2.759 -1.661", "Al -0.608 2.753 -1.692", "Al -0.610 0.010 -3.247", "N -0.475 1.776 3.091", "Al -3.062 -0.947 -1.664", "N 0.008 1.774 -3.148", "N -0.471 -3.594 0.013", "N 2.009 2.676 1.549", "N 2.013 -0.016 3.097", "N 2.008 -2.697 1.547"]}, "run_times": ["r²SCAN+rVV10 relaxation of the unit cell in our DFT code, with starts or steps proposed by the learned potential PET-MAD, and its Berry phases (4 atoms): 26 s on 8 vCPUs (AMD EPYC).", "r²SCAN+rVV10 relaxations and elastic bands of a clean wall in our DFT code, with starts or steps proposed by the learned potential PET-MAD (60 atoms): 322 s on 8 vCPUs (AMD EPYC).", "r²SCAN+rVV10 single points in our DFT code, with a search for lower electronic states (60 atoms): 61 s on 8 vCPUs (AMD EPYC).", "r²SCAN+rVV10 relaxations and elastic bands of the clean wall in the defect's cell, in our DFT code, with starts or steps proposed by the learned potential PET-MAD (240 atoms): 3,493 s on 16 vCPUs (AMD EPYC).", "r²SCAN+rVV10 relaxations of the defect with the wall at one place, in our DFT code, with starts or steps proposed by the learned potential PET-MAD, 8 runs (240 atoms): 142 to 314 s each on 16 vCPUs (AMD EPYC, AMD EPYC 9755, Intel Xeon).", "r²SCAN+rVV10 relaxations in our DFT code, where the defect's forms at the wall's places differed, from each other's: 3 s on 16 vCPUs (Intel Xeon 6975P-C).", "r²SCAN+rVV10 elastic bands of one step of the wall, in our DFT code, with starts or steps proposed by the learned potential PET-MAD, 5 runs (240 atoms): 1,048 to 8,216 s each on 16 vCPUs (AMD EPYC 9755, Intel Xeon, Intel Xeon 6975P-C).", "r²SCAN+rVV10 single points in our DFT code, with a search for lower electronic states, 2 runs (240 atoms): 378 to 1,496 s each on 16 vCPUs (AMD EPYC, Intel Xeon).", "r²SCAN relaxation of the unit cell in our DFT code, with starts or steps proposed by the learned potential PET-MAD, and its Berry phases (4 atoms): 22 s on 8 vCPUs (AMD EPYC).", "r²SCAN single points in our DFT code, with a search for lower electronic states, 2 runs (240 atoms): 807 to 2,033 s each on 16 vCPUs (Intel Xeon).", "PBEsol relaxation of the unit cell in our DFT code, with starts or steps proposed by the learned potential PET-MAD, and its Berry phases (4 atoms): 20 s on 8 vCPUs (AMD EPYC).", "PBEsol single points in our DFT code, with a search for lower electronic states, 2 runs (240 atoms): 165 to 715 s each on 16 vCPUs (AMD EPYC, Intel Xeon).", "LDA relaxation of the unit cell in our DFT code, with starts or steps proposed by the learned potential PET-MAD, and its Berry phases (4 atoms): 17 s on 8 vCPUs (AMD EPYC).", "LDA single points in our DFT code, with a search for lower electronic states, 2 runs (240 atoms): 189 to 684 s each on 16 vCPUs (AMD EPYC, Intel Xeon).", "HSE06 relaxation of the unit cell in our DFT code, with starts or steps proposed by the learned potential PET-MAD (4 atoms): 19 s on 8 vCPUs (AMD EPYC).", "HSE06 single points in our DFT code, with a search for lower electronic states (240 atoms): 85 s on one H200.", "HSE06 single points in our DFT code, with a search for lower electronic states (240 atoms): 185 s on one H100."]}